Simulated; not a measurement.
{"formula": "Li2CdSnS4", "space_group": "Pmn2_1", "property": "Pockels effect", "method": {"name": "r²SCAN perturbation theory for χ⁽²⁾, the Raman tensors, the Born charges and the vibrations at Γ, in a clamped cell at 0 K and at low optical frequency", "program": "The DFT code, with our own scripts for combining those by Veithen, Gonze and Ghosez's formula", "known_error": "In our tests on ten bulk crystals with gaps over 1.5 eV in r²SCAN, a main entry was typically 16% from the measured one and 0.6 to 1.3 times it, but three or four times off against films of AlN and GaN, and other entries were rougher."}, "notes": ["r is in Voigt's notation, with x, y and z along a, b and c. Symmetry gives the entries that aren't listed, and all change sign in the inverted crystal.", "Each largest value is over all polarisations of the light and directions of the field. The field's sense, which isn't given, is the one that makes r positive, and its parts' signs follow that.", "A field E changes the refractive index n by −n³rE/2.", "Where a cation has a lone pair, as Pb, Bi and Sn can, r²SCAN can greatly overstate the polar distortion, as it did in PbTiO₃ and Sn₂P₂S₆.", "The values leave out spin–orbit coupling.", "The remaining notes are on the crystal's structure and ground state.", "The gap in r²SCAN is typically 20 to 30% too narrow, by our tests."], "structure": {"cell": {"a": 8, "b": 6.988, "c": 6.536}, "sites": [["Li", "4b", 0.2482, 0.1684, 0], ["Cd", "2a", 0, 0.3419, 0.5], ["Sn", "2a", 0, 0.6698, 0.9977], ["S", "2a", 0, 0.3424, 0.1089], ["S", "2a", 0, 0.6847, 0.63], ["S", "4b", 0.2408, 0.8375, 0.1257]], "relaxed_in": "r²SCAN", "starting_structure": "a measured one from the Crystallography Open Database"}, "values": {"largest_r_pm_per_V": 2.27, "largest_n3r_pm_per_V": 22.8, "largest_n3r_over_the_permittivity_along_the_field_pm_per_V": 2.92, "of_the_largest_r": {"light_polarised": "along c", "field": "along c", "electrons_part_pm_per_V": 2.15, "ions_part_pm_per_V": 0.12, "clamped_permittivity_along_the_field": 7.82, "vibrations_that_give_most": [{"frequency_cm-1": 338, "part_pm_per_V": -1.36, "kinetic_energy": "61% on S and 30% on Li"}, {"frequency_cm-1": 139, "part_pm_per_V": 1.16, "kinetic_energy": "57% on S, 29% on Sn and 12% on Li"}]}, "r_pm_per_V": {"r33": 2.27, "r23": -1.66, "r51": -1.2, "r42": -0.95, "r13": -0.68}, "electrons_parts_pm_per_V": {"r33": 2.15, "r23": -1.18, "r51": -0.75, "r42": -1.1, "r13": -0.73}, "ions_parts_pm_per_V": {"r33": 0.12, "r23": -0.48, "r51": -0.46, "r42": 0.15, "r13": 0.05}, "refractive_indices_for_light_polarised": {"along a": 2.177, "along b": 2.081, "along c": 2.158}}, "ground_state": {"method": "r²SCAN", "program": "dft", "energy_above_hull_meV_per_atom": 0, "magnetic_order": "none"}, "notes_on_the_results": {"notes": ["The electrons' response keeps r²SCAN's own gap, which is about 2.5 eV on its k-mesh, though a mesh can miss the band edges. The cell is clamped, as above its acoustic resonances, so the part that a piezoelectric strain adds is left out.", "The product n³r is largest for about the same light and field as r.", "The ratio of n³r to the clamped permittivity along the field is largest for about the same light and field as r."]}, "run_times": {"this_property": ["r²SCAN DFPT Raman tensors and χ⁽²⁾ with their ground state (16 atoms, 48 k-points, 180-point k-mesh for the density and further k-points of its own for the field's response): 7.9 min on 16 vCPUs (Intel Xeon).", "r²SCAN DFPT Γ-point phonons, permittivity and Born charges with their ground state (16 atoms, 48 k-points, further k-points of its own for the field's response): 93 s on 16 vCPUs (Intel Xeon).", "Together these used 2.5 vCPU-hours."]}}